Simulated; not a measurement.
{"formula": "CaCO3", "space_group": "P321", "property": "lattice thermal conductivity", "of": {"temperature_K": 300}, "method": {"name": "the phonons' Boltzmann equation with three-phonon, four-phonon and isotope scattering, and wave-like tunnelling between branches, on forces from r²SCAN", "program": "The DFT code, phono3py 4.13 and FourPhonon 1.3, with our own scripts for the force constants", "known_error": "In our tests near 300 K, some in PBEsol, crystals that were too anharmonic for this method or had imaginary modes came out at 0.3 to 4 times the measured value."}, "notes": ["The crystal is taken as perfectly ordered, and any mixing of its elements on one kind of site, as in a solid solution, would usually lower the conductivity, and greatly if their masses differ widely.", "An element's sites are numbered in the order in which the structure lists them.", "Wavevectors q are in the reciprocal axes of the conventional cell.", "The remaining notes are on the crystal's structure and ground state.", "The gap in r²SCAN is typically 20 to 30% too narrow, by our tests."], "caution": "Some of these results are doubtful; see the notes after them.", "values": {"conductivity_W_per_m_K": null}, "structure": {"cell": {"a": 4.978, "c": 8.618}, "sites": [["Ca", "1a", 0, 0, 0], ["Ca", "2d", "1/3", "2/3", 0.3347], ["C", "1b", 0, 0, 0.5], ["C", "2d", "1/3", "2/3", 0.8296], ["O", "3f", 0.7417, 0, 0.5], ["O", "6g", 0.077, 0.4063, 0.8297]], "relaxed_in": "r²SCAN", "starting_structure": "a calculated one from the Materials Project"}, "ground_state": {"method": "r²SCAN", "program": "dft", "energy_above_hull_meV_per_atom": 8, "magnetic_order": "none"}, "notes_on_the_results": {"notes": ["The conductivity isn't settled, since the calculation gives its phonons a mean width of 10.8% of their frequencies, which is too wide for the method, whose limit is 8%. That width may be the method's error, since the crystal has stiff bonds, with phonons up to 1555 cm⁻¹, and where such bonds swing, as in a molecular ion, this method can overstate four-phonon scattering. Without four-phonon scattering, whose calculated rates are unsure once they are so high, the mean width would be 3.4%. The fitted force constants give no imaginary phonon.", "The solution itself came to 1.72 W/(m K), as a mean over directions. That and the figures below may be far off, and count as no values. In our tests, crystals that were too anharmonic mostly came out at 0.4 to 0.9 times their measured conductivities, but CuI at 4 times. The force constants were fitted to the forces in 92 randomly displaced supercells, with Born charges found by perturbation theory with r²SCAN.", "By direction, the solution came to 1.68 W/(m K) in the plane of a and b, and 1.81 along c.", "The heat capacity is 2.14 MJ/(m³ K). In displacements as large as classical thermal motion's, the cubic forces are 13% of the harmonic ones. The strongest bonds set that figure, which says little of a loosely held atom. Over all the modes, most of which carry little heat, the phonons' widths are on average 10.8% of their frequencies, and would be 3.4% without four-phonon scattering. Four-phonon collisions make 49% of the scattering of those that carry the heat.", "Half of the heat is carried by phonons below 81 cm⁻¹, and nine tenths below 304, in a spectrum that reaches 1555 and whose widest gap runs from 1097 to 1406. Half is carried by free paths of over 1.6 nm, in modes that hold 2.6% of the heat capacity. Half is carried by phonons that are faster than 2.8 km/s, and half by those that live longer than 0.61 ps. These medians follow whichever modes still carry the heat, so more scattering can raise them.", "By frequency, in steps of 50 cm⁻¹ from zero, the shares of the heat are 32, 24, 13, 8, 8, 4 and 6%, with 4% above 350. By branch, counted from the lowest at each wavevector, the first 6 carry 15, 17, 20, 3, 4 and 3%, and the other 39 together 39%.", "These are the 8 modes with the largest shares of the heat on this mesh of 605 wavevectors, each with its number of equivalent wavevectors, its frequency, speed and lifetime, and their joint share: branch 3 at q = (0, 0, 1/5), ×2, 46 cm⁻¹, 5.9 km/s, 11 ps, 6.7%; branch 2 at q = (1/11, 0, 0), ×6, 28 cm⁻¹, 4.2 km/s, 9.5 ps, 6.7%; branch 3 at q = (1/11, 0, 0), ×6, 53 cm⁻¹, 7.3 km/s, 2.7 ps, 5.8%; branch 2 at q = (1/11, 0, 1/5), ×6, 34 cm⁻¹, 3.4 km/s, 8.6 ps, 3.8%; branch 1 at q = (0, 1/11, 1/5), ×6, 34 cm⁻¹, 4.2 km/s, 4.4 ps, 3.0%; branch 1 at q = (1/11, 0, 0), ×6, 21 cm⁻¹, 3.1 km/s, 4.7 ps, 1.8%; branch 1 at q = (1/11, 0, 1/5), ×6, 22 cm⁻¹, 2.6 km/s, 6.2 ps, 1.7%; branch 3 at q = (0, 1/11, 1/5), ×6, 58 cm⁻¹, 4.6 km/s, 1.9 ps, 1.6%. The modes nearest Γ also stand for the longer waves that the mesh misses, so their shares, and those of the lowest frequencies, depend on the mesh. The four-phonon rates are sampled at random, so the lifetime and share of a mode that is scattered mostly that way can be far off.", "It would be 75% higher without four-phonon scattering, the same with one isotope of each element, and the same by relaxation times, which treat every collision as resisting the flow. Tunnelling between modes gives 46% of it, or 0.80 W/(m K), which is left out of the shares of the heat above. Our own correction for the longest sound waves, which phono3py's mesh samples poorly, gives 7% of the conductivity. In grains of 100 nm, whose walls scatter every phonon, it is 1.62 W/(m K), or 94% as much. Of the heat in those grains, tunnelling aside, half is carried below 98 cm⁻¹ and nine tenths below 321, and the lowest three branches carry 46%. With the bulk crystal's tunnelling, the conductivity within such a grain is 1.60 W/(m K) along a, 1.60 along b and 1.64 along c. Tunnelling isn't calculated again for the mean values without four-phonon scattering, with one isotope of each element and in grains, but is held at 0.80 W/(m K).", "By the fitted force constants, the lowest optical mode at Γ is 72 cm⁻¹, with 73% of its kinetic energy on O (66% on O2) and 18% on Ca (17% on Ca2); and the lowest mode of the waves that double the cell, at M, is 36 cm⁻¹, moving the atoms mostly perpendicular to c, with 54% of its kinetic energy on O (45% on O2) and 45% on Ca (31% on Ca2 and 14% on Ca1). Under 40 cm⁻¹ the fit can be off by tens of cm⁻¹, and can hide a weak instability.", "At 300 K its phonons are strongly damped. Heat then also shifts their frequencies, which is left out, and can change the value by a third or more. The widths and the four-phonon share may be too high, and the conductivity too low, since the crystal has stiff bonds, with phonons up to 1555 cm⁻¹, and where such bonds swing, as in a molecular ion, this method can overstate four-phonon scattering.", "A separate calculation of its harmonic spectrum, by frozen waves, found no imaginary mode at its own wavevectors.", "The remaining notes are on the crystal's structure and ground state.", "The crystal's relaxation began in space group C2 with 15 atoms in the primitive cell, and ended within 0.03 Å of the higher symmetry of space group P321.", "The crystal lies 8 meV per atom above another structure of this formula, a measured one (COD 9000965) in space group R-3c."]}, "run_times": {"this_property": ["Drawing of randomly displaced supercells: 2 s on 4 vCPUs (AMD EPYC).", "r²SCAN single point, 78 runs: from 8 s (75 atoms, 4 k-points) to 17 s (75 atoms, 2×2×2 k-mesh) on 16 vCPUs (AMD EPYC), summing to 13 min.", "r²SCAN single point, 18 runs: from 11 s (45 atoms, 6 k-points) to 17 s (45 atoms, 2×2×2 k-mesh) on 4 vCPUs (AMD EPYC), summing to 4.4 min.", "r²SCAN DFPT permittivity and Born charges with their ground state (15 atoms, 48 k-points, further k-points of its own for the field's response): 10 s on 16 vCPUs (AMD EPYC).", "phono3py and FourPhonon, phonon Boltzmann transport with three-phonon scattering and randomly sampled four-phonon processes, after a fit of force constants to given forces (15 atoms, 605 three-phonon q-points): 4.9 min on 16 vCPUs (AMD EPYC).", "Together these used 5.2 vCPU-hours."]}}